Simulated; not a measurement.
{"material": "amorphous SiO₂/largely crystalline HfO₂ with an oxide layer of Sr, at 10.9×10¹⁴ cations/cm²", "family": "thinner and thicker dipole layers between amorphous silica and largely crystalline hafnia", "design": {"dopant": "Sr", "codopant": null, "share": 50, "cations": 12}, "added_cations_1e14_per_cm2": {"Sr": 10.88}, "method": "Learned potentials made this structure. NEP89 quenched the two films, and PET-MAD relaxed them, and then, with every mass set to 25 u, melted the middle of the stack at 5000 K, held it at 3200 K for 4.5 ps, cooled it to 1400 K in 9 ps and then to 100 K, and relaxed it. r²SCAN at 500 eV (PAW, Γ point, dipole correction) then relaxed it for up to 12 steps, towards 0.12 eV/Å. Atoms tagged 0 stayed where the potentials put them, and those tagged 2 moved as one body. The undoped stacks' and crystalline oxides' values were calculated beforehand in the DFT code, with the same PAW files. A threshold shift is the vacuum step of a blank, which is the same stack with a layer of HfO₂, less this stack's. The blank's layer has as many cations as this one. What HSE06 adds to the blank is taken from a blank with eight. No cell was tested for whether bonds still join the silica to the hafnia.", "check_against_measurements": "At this dose the method failed its check. With La, Al and Y, mean shifts from the blank were 0.37 V off, where predicting no shift gives 0.29, though the three came out in the measured order. From the stack with no layer, which wasn't the check's zero, they were 0.20 V off. The measured values were interpolated or scaled from other doses, and the other elements and quantities are unchecked at this one. Measured with Sr alone, in other stacks: the most negative of five caps of unknown dose (Kirsch et al., Applied Physics Letters, 2008), whose shifts were 0.25 to 0.6 V in size (Sivasubramani et al., VLSI Symposium 2007).", "limits": "There is no silicon channel, gate metal or fixed charge, and the layer was put at the interface by hand. The potentials have no explicit long-range electrostatics. PET-MAD's energies favour large dipoles more than r²SCAN's do, so it probably exaggerates differences between layers. The slab's free faces can set its gap. The melt's height is fixed by an assumed volume for each oxide, which the added thickness mostly repeats.", "note": "This is one small glass. Its step scatters from glass to glass by 0.6 to 1.2 V, depending on the layer, so only the mean of many is a prediction. A state's shares are as the DFT code divides it among the atoms, and another division would give other shares.", "zero_of_the_shifts": "The blank only adds HfO₂ to HfO₂, which should shift nothing, yet its vacuum step lies 0.41 ± 0.05 V from that of the stack with no layer, for an unknown cause. So the zero of these shifts is unsure by about that much, and those from the blank were mostly more negative than the measured ones.", "threshold_shift_of_all_cells_V": {"mean": -1.608, "standard_error": 0.092, "cells": 128, "mean_from_the_stack_with_no_layer": -1.198}, "r2SCAN": {"vacuum_step_hafnia_less_silica_eV": -1.075, "slab_gap_eV": 3.471, "highest_filled_state_shares": {"Si": 0.0, "O": 0.94, "Hf": 0.0, "Sr": 0.05}, "lowest_empty_state_shares": {"Si": 0.06, "O": 0.6, "Hf": 0.05, "Sr": 0.29}, "threshold_shift_V": -1.07, "largest_force_left_eV_per_angstrom": 0.12, "dopants": {"Sr": {"effective_coordination_number": 5.13, "oxygen_bond_angstrom": 2.493, "share_of_its_oxygens_on_Si": 0.54, "share_of_its_oxygens_on_Hf": 0.46}}, "Si_O_Si_bridges": 41, "oxygens_on_one_Si": 14, "O_O_bonds": 0}, "structure_from_the_learned_potentials": {"cell_angstrom": [10.5, 10.5, 30.0], "elements": "Si O O Si O O Si O O O O O O O O O O O Si Si O Si O O O O Si Si O O Si O O Si Si O Si O Si Si O O O O Si Si O O O O O O O Si Si O O O Si Si Si O O Si O O O Si O O O Si O Hf Hf O Hf O O O Hf O O Hf O O O O O O Hf Hf Hf O O O O Hf O Hf Hf O O Hf Hf O O Hf O Hf Hf O Hf O Hf O Hf O O O O O Hf O O Hf O O O Hf O O O O O O O O O O O Hf O Hf O Sr Sr O Sr Sr O Sr Sr Sr Sr Sr Sr O Sr O O O O O O O Sr O", "tags": "110110010111001001101111011001000100010100000111100100100011011010001010111222122112212221121211222211121221122221121111221122121121211221221112111111111111111111111111", "positions_angstrom": [[5.576, 0.831, 12.885], [3.393, 6.676, 9.642], [6.627, 9.704, 5.264], [1.132, 7.916, 14.401], [8.329, 6.687, 14.443], [6.718, 4.893, 7.458], [4.509, 2.993, 8.171], [5.859, 2.995, 9.101], [7.6, 8.615, 7.556], [4.516, 4.986, 12.844], [8.856, 6.023, 11.862], [8.895, 9.886, 9.643], [5.556, 5.339, 5.121], [1.045, 4.351, 5.782], [4.082, 9.696, 9.702], [8.348, 3.036, 8.121], [1.243, 9.675, 5.395], [7.479, 4.894, 9.956], [0.114, 0.209, 14.965], [0.204, 8.68, 6.172], [4.899, 8.246, 11.793], [8.336, 10.08, 13.064], [5.559, 3.94, 15.137], [0.568, 1.609, 14.361], [4.457, 6.346, 7.24], [8.922, 0.57, 11.955], [5.357, 9.319, 10.726], [7.862, 9.688, 6.341], [9.864, 2.401, 6.084], [2.565, 7.232, 14.181], [4.021, 10.445, 8.281], [7.293, 3.114, 5.673], [2.915, 6.08, 5.148], [0.418, 3.229, 9.73], [3.371, 5.82, 8.303], [4.822, 3.277, 6.592], [7.117, 3.914, 8.702], [8.323, 8.537, 12.549], [1.555, 5.878, 6.037], [8.893, 5.72, 10.265], [3.652, 4.265, 8.721], [3.831, 10.454, 5.16], [1.917, 5.953, 7.618], [3.85, 1.557, 8.37], [6.113, 4.17, 6.119], [4.794, 3.663, 13.724], [6.594, 8.629, 9.915], [0.147, 7.336, 13.199], [5.69, 0.299, 11.336], [1.891, 1.73, 6.013], [5.171, 9.845, 7.299], [9.918, 1.925, 9.948], [8.015, 0.734, 6.83], [0.844, 2.901, 6.518], [9.0, 7.123, 13.092], [9.223, 9.119, 5.663], [2.683, 10.059, 7.445], [0.941, 3.118, 8.131], [9.814, 0.413, 10.554], [8.046, 8.609, 9.123], [2.395, 0.167, 5.958], [10.494, 0.283, 16.572], [4.286, 0.311, 13.672], [8.362, 2.306, 6.65], [0.761, 10.322, 10.903], [4.749, 7.971, 5.242], [0.517, 7.113, 5.78], [4.431, 6.442, 5.626], [8.805, 7.174, 9.514], [0.293, 8.938, 7.779], [1.458, 3.257, 10.956], [5.069, 9.499, 5.7], [9.163, 10.085, 14.467], [6.576, 2.064, 20.658], [8.976, 3.873, 19.26], [3.655, 9.062, 23.06], [4.773, 7.314, 23.348], [6.138, 0.311, 24.821], [2.254, 7.156, 20.882], [3.654, 5.567, 23.06], [4.77, 0.313, 23.346], [2.748, 1.692, 19.906], [9.544, 4.285, 17.234], [7.436, 9.056, 24.449], [3.655, 2.065, 23.058], [10.176, 7.3, 21.236], [8.906, 5.56, 23.06], [6.182, 2.057, 22.862], [8.58, 0.307, 24.871], [4.716, 5.518, 19.201], [8.842, 7.31, 19.346], [2.188, 9.061, 24.453], [0.996, 5.598, 20.833], [3.331, 3.814, 24.872], [3.29, 3.489, 17.504], [10.412, 5.697, 19.177], [8.58, 3.805, 24.87], [4.77, 3.815, 23.346], [8.585, 7.308, 24.877], [7.433, 2.056, 24.447], [4.029, 0.237, 19.267], [5.202, 1.99, 19.06], [2.226, 4.085, 20.468], [2.185, 2.063, 24.448], [3.731, 7.356, 19.523], [0.889, 3.813, 24.822], [8.907, 9.056, 23.06], [0.972, 8.914, 20.768], [2.35, 6.817, 18.008], [10.024, 7.308, 23.352], [10.02, 3.808, 23.347], [0.936, 9.052, 22.869], [7.436, 5.557, 24.449], [10.42, 8.73, 19.105], [6.48, 9.084, 20.673], [3.337, 7.315, 24.879], [1.035, 2.224, 20.724], [7.68, 8.886, 18.877], [5.043, 3.75, 21.157], [7.568, 0.304, 20.803], [6.184, 9.054, 22.865], [6.143, 7.308, 24.822], [3.846, 3.543, 19.39], [10.237, 3.862, 21.195], [6.139, 3.811, 24.82], [2.185, 5.563, 24.452], [5.032, 0.252, 21.164], [0.932, 2.057, 22.864], [7.641, 5.519, 19.055], [0.315, 5.994, 17.099], [6.183, 5.558, 22.864], [2.57, 9.334, 19.654], [0.933, 5.557, 22.866], [0.044, 2.414, 19.041], [0.199, 0.329, 21.082], [3.331, 0.314, 24.871], [8.905, 2.056, 23.056], [4.965, 7.253, 21.206], [0.894, 7.308, 24.827], [0.89, 0.313, 24.822], [7.788, 2.338, 18.937], [6.338, 5.514, 20.697], [7.478, 7.282, 20.917], [10.021, 0.307, 23.347], [5.054, 8.903, 19.17], [7.674, 8.542, 16.255], [1.663, 9.192, 17.346], [9.015, 6.978, 17.327], [1.586, 8.457, 9.52], [0.933, 2.75, 16.646], [5.662, 2.455, 12.928], [9.149, 0.362, 18.901], [4.519, 1.893, 16.126], [3.745, 5.616, 16.303], [5.296, 6.04, 10.922], [1.889, 4.897, 13.209], [7.378, 5.288, 16.21], [1.236, 9.584, 14.387], [2.115, 1.27, 12.516], [7.574, 3.851, 20.951], [3.559, 0.181, 17.354], [10.073, 4.715, 9.821], [6.861, 0.052, 13.611], [0.506, 7.648, 15.85], [1.316, 4.984, 15.721], [5.727, 7.2, 15.96], [4.677, 8.343, 14.148], [3.313, 3.045, 14.077]]}, "structure_after_r2SCAN": {"cell_angstrom": [10.5, 10.5, 30.0], "elements": "Si O O Si O O Si O O O O O O O O O O O Si Si O Si O O O O Si Si O O Si O O Si Si O Si O Si Si O O O O Si Si O O O O O O O Si Si O O O Si Si Si O O Si O O O Si O O O Si O Hf Hf O Hf O O O Hf O O Hf O O O O O O Hf Hf Hf O O O O Hf O Hf Hf O O Hf Hf O O Hf O Hf Hf O Hf O Hf O Hf O O O O O Hf O O Hf O O O Hf O O O O O O O O O O O Hf O Hf O Sr Sr O Sr Sr O Sr Sr Sr Sr Sr Sr O Sr O O O O O O O Sr O", "tags": "110110010111001001101111011001000100010100000111100100100011011010001010111222122112212221121211222211121221122221121111221122121121211221221112111111111111111111111111", "positions_angstrom": [[5.661, 0.802, 12.724], [3.4, 6.674, 9.641], [6.627, 9.704, 5.264], [1.148, 7.795, 14.147], [8.32, 6.683, 14.298], [6.718, 4.893, 7.458], [4.509, 2.993, 8.171], [5.863, 2.989, 9.088], [7.6, 8.615, 7.556], [4.538, 4.912, 12.682], [8.799, 5.992, 11.78], [8.852, 9.872, 9.614], [5.556, 5.339, 5.121], [1.045, 4.351, 5.782], [4.089, 9.684, 9.694], [8.348, 3.036, 8.121], [1.243, 9.675, 5.395], [7.483, 4.888, 9.932], [0.187, 0.068, 14.771], [0.204, 8.68, 6.172], [4.898, 8.278, 11.803], [8.353, 10.047, 12.966], [5.588, 3.804, 14.934], [0.596, 1.461, 14.131], [4.457, 6.346, 7.24], [8.933, 0.573, 11.894], [5.383, 9.276, 10.682], [7.862, 9.688, 6.341], [9.864, 2.401, 6.084], [2.562, 7.102, 13.888], [4.021, 10.445, 8.281], [7.293, 3.114, 5.673], [2.915, 6.08, 5.148], [0.406, 3.202, 9.701], [3.371, 5.82, 8.303], [4.822, 3.277, 6.592], [7.117, 3.914, 8.702], [8.285, 8.526, 12.384], [1.555, 5.878, 6.037], [8.899, 5.698, 10.203], [3.652, 4.265, 8.721], [3.831, 10.454, 5.16], [1.917, 5.953, 7.618], [3.85, 1.557, 8.37], [6.113, 4.17, 6.119], [4.829, 3.571, 13.514], [6.58, 8.504, 9.878], [0.117, 7.34, 12.949], [5.845, 0.247, 11.196], [1.891, 1.73, 6.013], [5.171, 9.845, 7.299], [9.914, 1.898, 9.89], [8.015, 0.734, 6.83], [0.844, 2.901, 6.518], [8.974, 7.125, 12.948], [9.223, 9.119, 5.663], [2.683, 10.059, 7.445], [0.941, 3.118, 8.131], [9.803, 0.39, 10.498], [8.046, 8.57, 9.111], [2.395, 0.167, 5.958], [10.636, 0.139, 16.373], [4.346, 0.301, 13.48], [8.362, 2.306, 6.65], [0.746, 10.28, 10.818], [4.749, 7.971, 5.242], [0.517, 7.113, 5.78], [4.431, 6.442, 5.626], [8.835, 7.145, 9.447], [0.293, 8.938, 7.779], [1.471, 3.214, 10.896], [5.069, 9.499, 5.7], [9.223, 9.943, 14.332], [6.622, 1.806, 20.32], [9.02, 3.614, 18.941], [3.697, 8.783, 22.714], [4.814, 7.035, 23.003], [6.179, 0.032, 24.476], [2.309, 6.879, 20.522], [3.695, 5.288, 22.715], [4.812, 0.034, 23.001], [2.79, 1.413, 19.506], [9.56, 4.077, 16.918], [7.478, 8.777, 24.104], [3.697, 1.786, 22.713], [10.23, 7.026, 20.898], [8.947, 5.281, 22.715], [6.223, 1.778, 22.517], [8.622, 0.028, 24.526], [4.752, 5.25, 18.865], [8.898, 7.048, 19.062], [2.229, 8.782, 24.108], [1.053, 5.325, 20.503], [3.373, 3.536, 24.527], [3.298, 3.266, 17.187], [10.461, 5.436, 18.853], [8.622, 3.526, 24.525], [4.812, 3.537, 23.001], [8.627, 7.03, 24.532], [7.474, 1.777, 24.102], [4.118, -0.03, 18.912], [5.256, 1.739, 18.694], [2.274, 3.807, 20.134], [2.226, 1.784, 24.103], [3.793, 7.1, 19.181], [0.93, 3.534, 24.477], [8.949, 8.777, 22.714], [1.046, 8.637, 20.426], [2.38, 6.585, 17.686], [10.066, 7.029, 23.006], [10.062, 3.529, 23.002], [0.978, 8.773, 22.524], [7.477, 5.278, 24.104], [10.502, 8.45, 18.77], [6.536, 8.821, 20.356], [3.378, 7.036, 24.534], [1.098, 1.962, 20.376], [7.758, 8.644, 18.613], [5.087, 3.468, 20.81], [7.617, 0.054, 20.495], [6.225, 8.776, 22.52], [6.185, 7.03, 24.477], [3.887, 3.273, 19.06], [10.283, 3.596, 20.855], [6.18, 3.532, 24.475], [2.226, 5.285, 24.107], [5.079, -0.012, 20.804], [0.973, 1.778, 22.519], [7.679, 5.268, 18.737], [0.331, 5.807, 16.791], [6.224, 5.28, 22.519], [2.654, 9.088, 19.333], [0.975, 5.278, 22.521], [0.095, 2.182, 18.712], [0.276, 0.058, 20.718], [3.373, 0.036, 24.526], [8.946, 1.777, 22.711], [5.006, 6.98, 20.865], [0.935, 7.029, 24.482], [0.931, 0.034, 24.476], [7.845, 2.07, 18.611], [6.372, 5.251, 20.358], [7.522, 7.008, 20.614], [10.063, 0.028, 23.002], [5.134, 8.63, 18.841], [7.61, 8.364, 16.091], [1.749, 8.976, 17.05], [9.026, 6.767, 17.039], [1.573, 8.402, 9.525], [0.965, 2.6, 16.357], [5.73, 2.419, 12.692], [9.235, 0.108, 18.604], [4.569, 1.72, 15.856], [3.761, 5.408, 15.978], [5.366, 6.101, 10.914], [1.935, 4.785, 12.937], [7.391, 5.122, 15.991], [1.324, 9.457, 14.195], [2.178, 1.191, 12.354], [7.62, 3.59, 20.622], [3.77, -0.182, 16.964], [10.085, 4.692, 9.796], [6.908, 0.061, 13.544], [0.529, 7.489, 15.586], [1.31, 4.828, 15.392], [5.659, 7.054, 15.777], [4.537, 8.4, 14.162], [3.353, 2.944, 13.845]]}, "run_times": ["melt and quench of 2 cells with the learned potential PET-MAD, 64 runs (168 atoms): 3,206 to 5,577 s each on 4 vCPUs (AMD EPYC, Intel Xeon).", "r²SCAN relaxation, 128 runs (168 atoms): 98 to 1,326 s each on 16 vCPUs (AMD EPYC, Intel Xeon).", "HSE06 single point, 4 runs (168 atoms): 426 to 1,154 s each on 16 vCPUs (AMD EPYC, Intel Xeon)."]}